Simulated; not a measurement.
{"material": "amorphous Ta₅₆Si₃₄Hf₁₀ oxide", "family": "amorphous high-κ oxides", "design": {"base": "Ta", "second": "Si", "second_percent": 34, "third": "Hf", "third_percent": 10, "fourth": null, "fourth_percent": 0, "nitrogen": 0}, "nominal_atomic_percent": {"Hf": 3.05, "O": 69.51, "Si": 10.37, "Ta": 17.07}, "method": "One cell of this glass, which learned potentials quenched from the melt and DFT then relaxed. One cell's values scatter about the glass's. Springs kept the hot anions from pairing. So fast a quench leaves more disorder than a real glass has, and the composition may really crystallise or unmix. VASP then calculated the cells in r²SCAN+rVV10 at one k-point, without spin. A cell counts as relaxed if no force is over 0.15 eV/Å. A learned potential proposes how the ions follow a strain or a field, and directions in which it slides are pinned. That can leave one cell's modulus a fifth too high. The moduli are Voigt's averages, an upper bound. Neighbours are counted within 1.32 times the cation's usual distance to its three nearest anions, and their means are over the cations. The mean bond length averages each kind of bond's median. The formation energy is from the elements' crystals and molecules, whose runs had their own cutoff and k-meshes, with no correction. The electrons' responses are plain r²SCAN's. The spectrum is of independent electrons on a finer mesh, with the empty bands raised by HSE06's shift. Tauc's line is fitted where α is 30,000 to 200,000 per cm, and no gap is given where it ends well below the cells' lowest transitions. The index is at 633 nm, from ε∞ in a finite field, with that spectrum's dispersion.", "check_against_measurements": {"summary": "Against measurements on dense films and bulk glasses of oxides and oxynitrides, this method's mean error, and its root-mean-square error in a change, were: density 1% low and 5% (45 cases); Young's modulus 18% low and 21% (29 cases); index 1% high and 3% (34 cases); dielectric constant κ 3% low and 37% (76 cases); Tauc gap 13% low and 23% (31 cases, and 1 with no value). Over amorphous materials of all sorts, they were 1% high and 2% for 50 bond lengths, and 1% high and 13% for 53 coordination numbers. No formation energy or thermal conductivity was compared.", "properties": {"density": {"bar": "met", "least_change_taken_as_resolved": "12%"}, "Young's modulus": {"bar": "missed, with an error in a change of 21% (23% among films), against a bar of 11% and 64% for predicting no change", "least_change_taken_as_resolved": "26%"}, "refractive index": {"bar": "missed, with an error in a change of 4.1% among films, against a bar of 3.5% and 19% for predicting no change", "least_change_taken_as_resolved": "7%"}, "dielectric constant κ": {"bar": "missed, with an error in a change of 37% (45% among films), against a bar of 15% and 90% for predicting no change", "least_change_taken_as_resolved": "57%"}, "Tauc gap": {"bar": "missed, with an error in a change of 23%, against a bar of 9% and 39% for predicting no change", "least_change_taken_as_resolved": "26%"}, "mean bond length": {"bar": "missed, with an error in a change of 2.7% among films, against a bar of 2% and 22% for predicting no change", "least_change_taken_as_resolved": "4%"}, "mean coordination number": {"bar": "missed, with an error in a change of 13% (15% among films), against a bar of 10% and 69% for predicting no change", "least_change_taken_as_resolved": "17%"}}}, "atoms_in_the_cell": {"Hf": 3, "O": 71, "Si": 10, "Ta": 18}, "density_g_per_cm3": 6.067, "mean_coordination": 5.065, "mean_bond_length_angstrom": 1.884, "formation_energy_ev_per_atom": -3.04, "static_dielectric_constant": 11.594, "refractive_index": 1.895, "tauc_gap_ev": 5.09, "electronic_dielectric_constant": 3.475, "hse06_gap_between_levels_at_gamma_ev": 4.856, "failures": ["It gave no elastic constants. They came out unstable, which this method's noise can cause."], "structure_from_the_learned_potential": {"cubic_cell_side_angstrom": 11.472, "positions_angstrom": {"Hf": [[4.946, 1.753, 3.54], [4.361, 0.042, 0.586], [0.999, 5.202, 1.294]], "O": [[8.937, 3.984, 3.935], [1.27, 9.636, 1.624], [3.007, 5.581, 5.549], [4.437, 8.547, 8.772], [9.845, 1.424, 9.784], [8.8, 8.574, 0.473], [10.633, 9.894, 3.296], [0.921, 4.648, 7.308], [2.929, 2.55, 7.617], [2.596, 7.579, 7.283], [9.908, 8.778, 7.022], [11.455, 2.256, 0.515], [8.286, 0.431, 8.005], [0.706, 9.516, 5.571], [8.767, 5.514, 6.168], [4.315, 3.495, 2.594], [2.589, 10.23, 8.895], [0.608, 3.071, 9.207], [8.243, 2.165, 2.105], [6.174, 10.034, 7.883], [4.911, 0.924, 7.628], [8.207, 6.396, 2.71], [9.836, 7.601, 4.499], [1.142, 0.565, 7.288], [5.324, 3.452, 7.449], [8.869, 3.457, 11.35], [0.462, 0.466, 2.325], [3.094, 7.894, 2.17], [5.644, 7.395, 1.48], [8.378, 10.038, 4.879], [7.297, 7.427, 8.756], [7.352, 9.105, 2.56], [11.285, 5.442, 5.02], [8.422, 10.768, 10.478], [10.606, 2.316, 6.944], [0.866, 7.116, 1.018], [4.21, 3.474, 10.349], [7.284, 1.597, 10.333], [3.309, 1.03, 2.257], [6.107, 4.014, 0.586], [10.656, 6.757, 8.523], [4.834, 11.207, 10.156], [10.52, 10.483, 0.609], [3.346, 5.227, 8.177], [0.743, 8.922, 8.301], [1.654, 4.587, 3.153], [8.7, 1.474, 4.676], [5.044, 8.629, 3.761], [8.042, 2.857, 6.938], [4.67, 9.826, 1.413], [3.128, 5.599, 0.88], [10.749, 5.45, 2.414], [3.432, 10.39, 6.583], [10.287, 11.207, 6.065], [1.313, 2.856, 5.467], [1.596, 6.581, 9.547], [7.042, 4.883, 8.927], [2.42, 0.451, 11.383], [0.032, 4.807, 10.932], [9.914, 4.33, 8.861], [2.585, 8.543, 11.077], [7.586, 6.407, 11.258], [5.053, 6.609, 6.969], [2.263, 3.251, 0.867], [4.194, 2.089, 5.323], [6.551, 2.789, 3.918], [5.852, 11.38, 3.946], [5.262, 6.118, 9.97], [5.75, 1.366, 1.192], [6.589, 8.514, 5.817], [10.177, 9.028, 9.775]], "Si": [[10.638, 8.382, 8.372], [11.386, 10.435, 1.999], [8.41, 0.654, 9.6], [8.12, 2.62, 3.686], [4.354, 2.249, 6.901], [3.458, 6.291, 6.91], [6.877, 6.285, 9.862], [9.505, 9.717, 11.074], [1.948, 8.28, 1.101], [4.606, 8.42, 2.234]], "Ta": [[1.454, 4.635, 4.961], [7.552, 7.519, 1.437], [0.317, 5.315, 8.983], [4.504, 10.74, 8.385], [1.687, 1.43, 1.251], [4.073, 4.068, 0.879], [4.843, 4.494, 8.974], [9.236, 1.157, 6.467], [1.032, 2.509, 7.393], [8.492, 4.46, 7.59], [10.522, 3.001, 10.596], [2.531, 8.277, 9.202], [6.054, 8.166, 7.522], [9.697, 5.739, 3.915], [10.157, 9.37, 5.11], [1.628, 10.267, 6.982], [6.629, 9.706, 4.181], [7.243, 2.553, 0.541]]}}, "structure_relaxed_by_dft": {"cubic_cell_side_angstrom": 11.255, "positions_angstrom": {"Hf": [[4.9, 1.769, 3.418], [4.267, 0.07, 0.311], [0.998, 5.12, 1.179]], "O": [[8.892, 3.806, 3.754], [1.127, 9.603, 1.504], [2.754, 5.706, 5.176], [4.525, 8.333, 8.487], [9.68, 1.266, 9.682], [8.612, 8.449, 0.698], [10.375, 9.813, 3.353], [0.95, 4.576, 7.099], [3.28, 2.786, 7.671], [2.501, 7.619, 7.055], [9.571, 8.56, 7.003], [11.212, 2.367, 0.596], [8.274, 0.094, 7.848], [0.692, 8.866, 5.457], [7.951, 5.256, 6.426], [4.28, 3.554, 2.57], [2.584, 9.915, 8.62], [0.645, 3.086, 9.066], [8.207, 1.966, 1.88], [5.846, 9.633, 6.73], [5.01, 0.809, 7.288], [7.822, 6.17, 2.779], [9.634, 7.412, 4.376], [1.449, 0.61, 7.506], [5.657, 3.35, 7.309], [8.682, 3.535, 11.08], [0.446, 0.612, 2.414], [2.91, 8.001, 2.363], [5.403, 7.431, 1.773], [8.389, 10.277, 5.277], [6.991, 7.128, 8.642], [7.299, 9.02, 2.859], [10.883, 5.208, 4.968], [8.01, 10.598, 10.441], [10.576, 2.015, 6.808], [0.823, 7.059, 0.995], [4.106, 3.27, 10.256], [7.129, 1.7, 9.882], [3.287, 1.081, 2.178], [6.069, 4.034, 0.627], [10.303, 6.619, 8.52], [4.786, 10.851, 9.698], [10.132, 10.526, 0.726], [3.487, 5.34, 7.729], [0.631, 8.749, 8.284], [1.412, 4.356, 3.047], [8.969, 1.329, 4.391], [4.905, 8.788, 3.993], [8.055, 2.349, 6.645], [4.556, 9.844, 1.499], [3.056, 5.663, 0.935], [10.462, 5.437, 2.169], [3.139, 10.288, 6.303], [10.755, 10.817, 6.234], [1.514, 2.706, 5.402], [1.646, 6.358, 9.298], [6.667, 4.602, 9.099], [2.316, 0.523, 11.083], [11.192, 4.788, 10.682], [9.563, 4.074, 8.584], [2.643, 8.418, 10.918], [7.132, 6.446, 11.193], [4.92, 6.729, 6.211], [2.259, 3.297, 0.808], [4.214, 2.234, 5.195], [6.614, 2.633, 3.747], [5.89, 0.056, 4.028], [4.83, 5.881, 9.872], [5.63, 1.364, 1.013], [7.205, 7.931, 5.485], [9.837, 8.952, 9.728]], "Si": [[10.312, 8.235, 8.375], [11.085, 10.406, 2.047], [8.221, 0.567, 9.387], [8.169, 2.399, 3.472], [4.53, 2.237, 6.745], [3.353, 6.389, 6.493], [6.456, 6.116, 9.809], [9.177, 9.627, 11.036], [1.881, 8.234, 1.128], [4.42, 8.537, 2.469]], "Ta": [[1.326, 4.498, 4.867], [7.28, 7.452, 1.606], [0.25, 5.208, 8.767], [4.394, 10.376, 7.876], [1.665, 1.494, 1.242], [4.062, 4.148, 0.861], [4.592, 4.22, 8.747], [9.177, 0.778, 6.215], [1.092, 2.408, 7.275], [7.91, 3.945, 7.593], [10.293, 2.93, 10.359], [2.666, 8.028, 9.045], [6.231, 7.769, 7.0], [9.483, 5.582, 3.67], [10.055, 9.065, 5.118], [1.349, 10.008, 6.869], [6.607, 9.658, 4.452], [7.121, 2.528, 0.419]]}}, "run_times": ["melt and quench on the learned potential PET-MAD-S 1.6 (with VASP's single points, to correct its pressure), 6 runs (98 to 102 atoms): 7,074 to 8,466 s each on 4 vCPUs (AMD EPYC).", "r²SCAN+rVV10 relaxation in VASP, 6 runs (98 to 102 atoms): 439 to 2,203 s each on 16 vCPUs (AMD EPYC).", "r²SCAN response to a field in VASP, 4 runs (98 to 102 atoms): 2,095 to 3,814 s each on 16 vCPUs (AMD EPYC).", "r²SCAN+rVV10 force constants in VASP, 4 runs (98 to 102 atoms): 851 to 990 s each on 16 vCPUs (AMD EPYC).", "r²SCAN+rVV10 elastic constants in VASP, with no result: 1,662 s on 16 vCPUs (AMD EPYC).", "HSE06 levels in VASP, 4 runs (98 to 102 atoms): 224 to 435 s each on 16 vCPUs (AMD EPYC).", "r²SCAN optical spectrum in VASP, 4 runs (98 to 102 atoms): 825 to 1,119 s each on 16 vCPUs (AMD EPYC).", "r²SCAN+rVV10 elastic constants in VASP, 5 runs (98 to 102 atoms): 1,368 to 1,551 s each on 16 vCPUs (AMD EPYC)."]}